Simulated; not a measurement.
{"formula": "Ba3In2O6", "space_group": "I4/mmm", "property": "orbital make-up of the electronic states", "method": {"name": "r²SCAN, with Löwdin's projections of the states", "program": "our DFT code", "known_error": "In our tests on 61 crystals, our DFT code and VASP agreed within 0.05 eV on a centre and 1 point on a share nine times in ten, but another choice of orbitals often changes a share by 10 to 60% of itself, and typically moves a centre by 0.1 eV, or by 0.3 for an early metal's d and 0.7 for a metal's p."}, "notes": ["Our DFT code projects the states on free atoms' orbitals, made orthogonal by Löwdin's method, and our own script averages over energy, so counts and shares are approximate.", "A shell's centre is the mean energy of the middle 80% of its filled states, over all its element's atoms, and its marks are the means around their 10% and 90% points. Its count includes its share of the bonds, so a formally empty shell has one too.", "What a shell has below the lowest energy that is counted, as in the 2s bands of N, O and F, is left out, so its count can be short.", "Energies are from the valence-band top, and states are counted down to −12 eV, or −17 for Ba 5p and In 5s. A shell may have gaps between its marks, so its centre is a mean and needn't be a level. Weight in a distant band can pull a mark far out, and the centre too.", "The shares of the highest filled and the lowest empty state are means over any states that are degenerate with them. Those within 0.3 eV can differ, since a flatter band nearby can outweigh that state.", "The rest of the states lies in shells that aren't named, such as most elements' outer s, or in no orbital, as between the atoms. At the lowest empty state it is so large that the named shells are a poor description. Most metals' empty p shells aren't projected on, so their neighbours' counts and shares take in part of that weight.", "The empty d shell of Ba is projected on for the shares, and not for the counts.", "The d shell of Ba is wide enough to take in part of the neighbours' states, so its weight in the filled states can be too high.", "These states are calculated without spin–orbit coupling, which would split Ba 5p and In 5p.", "The remaining notes are on the crystal's structure and ground state.", "The gap of an oxide of Zn, Cd, In or tetravalent Sn in r²SCAN is often half the real one."], "structure": {"cell": {"a": 4.203, "c": 21.652}, "sites": [["Ba", "2a", 0, 0, 0], ["Ba", "4e", 0, 0, 0.1831], ["In", "4e", 0, 0, 0.3977], ["O", "4e", 0, 0, 0.3016], ["O", "8g", 0, 0.5, 0.084]], "relaxed_in": "r²SCAN", "starting_structure": "a measured one from the Crystallography Open Database"}, "values": {"filled_shells": {"Ba 5p": {"electrons_per_atom": 5.9, "centre_eV": -10.86, "lower_mark_eV": -11.3, "upper_mark_eV": -9.9}, "In 5s": {"electrons_per_atom": 0.6, "centre_eV": -4.89, "lower_mark_eV": -6.2, "upper_mark_eV": -3.4}, "In 5p": {"electrons_per_atom": 0.8, "centre_eV": -2.77, "lower_mark_eV": -6.9, "upper_mark_eV": -1.4}, "O 2p": {"electrons_per_atom": 5.2, "centre_eV": -1.48, "lower_mark_eV": -3.7, "upper_mark_eV": -0.6}}, "shares_within_0.3_eV_of_the_valence_band_top_percent": {"O 2p": 94, "Ba 5d": 1, "the rest": 4}, "shares_within_0.3_eV_of_the_conduction_band_bottom_percent": {"In 5s": 27, "O 2p": 19, "Ba 5d": 11, "In 5p": 10, "the rest": 33}, "shares_of_the_highest_filled_state_percent": {"O 2p": 93, "the rest": 7}, "shares_of_the_lowest_empty_state_percent": {"In 5s": 28, "O 2p": 15, "In 5p": 9, "Ba 5d": 8, "the rest": 40}}, "ground_state": {"method": "r²SCAN", "program": "our DFT code", "energy_above_hull_meV_per_atom": 0, "magnetic_order": "none"}, "notes_on_the_results": {"notes": ["The highest energy at which Ba 5p holds most of the states is −10.09 eV, and the next band begins 3.80 eV above that."]}, "run_times": {"this_property": ["Our DFT code, r²SCAN single point with density of states, 2 runs (11 atoms, 6×6×6 k-mesh, 14×14×14 k-mesh for the density of states): 22 to 43 s each on 16 vCPUs.", "Of these, the runs added for the analysis of the shells used 5.9 vCPU-minutes.", "Of these, the runs added for the analysis of the band edges used 11 vCPU-minutes."]}}